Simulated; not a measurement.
{"formula": "BaSe", "space_group": "Fm-3m", "property": "point defect", "of": {"defect": "K on Ba's site"}, "method": {"name": "r²SCAN+rVV10 supercell at one k-point, searched from several starting structures in PBEsol, corrected for its size, and set against HSE06's band edges", "program": "VASP 6.6.1, with our DFT code for the band edges and the permittivity, and pydefect 0.10.1 for the correction", "known_error": "Twenty-four acceptors' levels were 0.26 eV from measured ones on average, and mostly too deep, and localised holes were up to 0.8 eV too deep; formation energies were 0.5 eV off for Schottky and Frenkel pairs, nearly all in halides, and a like calculation of neutral oxygen vacancies was 0.8 eV off."}, "notes": ["Charges from +1 to −1 were calculated, in a supercell of 54 atoms whose images lie 14.0 Å apart. There, at one mean-value k-point, away from Γ, VASP relaxed ten defect structures with PBEsol, and then, with r²SCAN+rVV10, the best at each charge that the defect held. A relaxation stops, often at its first step in the second functional, once it is predicted to gain under 4 meV more in the first or 8 meV in the second, and that gain is counted. One that runs out of steps may have up to 50 meV left. The size correction (after Kumagai and Oba) uses a static permittivity of 11.9.", "The remaining notes are on the crystal's structure and ground state.", "The gap in r²SCAN+rVV10 is typically 20 to 30% too narrow, by our tests."], "caution": "Some of these results are doubtful; see the notes after them.", "values": {"host_band_gap_eV": 2.81, "stable_charges": [0, -1], "further_charges_may_be_stable": true, "transition_levels": [{"charges": "0/-1", "above_valence_band_eV": 0.36, "below_conduction_band_eV": 2.45, "kind": "hole localised at the defect"}], "formation_energy_with_fermi_level_at_valence_band_top_eV": {"+1": 1.5, "0": 0.96, "-1": 1.32}, "formation_energy_with_fermi_level_in_mid_gap_eV": -0.08, "growth_for_these_energies": {"favours_the_defect": "most", "chemical_potentials_from_elements_at_0_K_eV": {"K": -1.7, "Ba": -4.27}, "in_equilibrium_with": ["solid K₂Se₂ from the Materials Project"]}, "unpaired_electrons": {"0": 1, "-1": 0}, "capture_of_a_carrier": {"charge_before": 0, "captures": "electron", "zero_phonon_line_eV": 2.45, "relaxation_energy_eV": 0.33, "mean_phonon_energy_meV": 16, "huang_rhys_factor": 20.8, "classical_barrier_to_nonradiative_capture_eV": 3.43, "emission_peak_if_radiative_eV": 2.12, "emission_width_at_300_K_eV": 0.31}}, "structure": {"cell": {"a": 6.609}, "sites": [["Ba", "4a", 0, 0, 0], ["Se", "4b", 0.5, 0.5, 0.5]], "relaxed_in": "r²SCAN+rVV10", "starting_structure": "a measured one from the Crystallography Open Database"}, "ground_state": {"method": "r²SCAN+rVV10", "program": "our DFT code", "energy_above_hull_meV_per_atom": 0, "magnetic_order": "none"}, "notes_on_the_results": {"notes": ["Aligned by the mean electrostatic potential, HSE06's valence-band top lies 0.32 eV below r²SCAN+rVV10's, and its conduction-band bottom 0.26 eV above r²SCAN+rVV10's, whose gap is 2.23 eV with the supercell's settings. Unless it is said below, a deep level stays put while those edges move, so its depth changes by that edge's shift.", "At the level (0/−1) the hole is localised on a single Se (one with 5 Ba and 1 K neighbours). Its energy is taken from the orbital that it empties, in the distorted cell with that orbital filled, since r²SCAN would spread it out, and moves with the valence-band top from r²SCAN to HSE06. It isn't known whether the defect can turn positive, since no starting structure put a second hole into the first one's distortion.", "At a charge of −1, it has 6 Se at 3.39 Å, where Ba had 6 Se at 3.30 Å. At a charge of 0 the defect has the localised hole. 54% of its orbital is on one Se, with 18% in all on two more Se, up to 6.5 Å away. The first Se's 5 bonds to Ba, of 3.22 to 3.28 Å, lengthen by 0.08 Å, and its bond to K, of 3.39 Å, lengthens by 0.06 Å.", "At a charge of +1 it or the atoms near it can rearrange, but the best such structure that was found misses being stable by 0.54 eV where it comes nearest: it has 6 Se at 3.09 to 3.41 Å, where Ba had 6 Se at 3.30 Å, and lies 0.6 Å off the site, and 2 Se atoms have moved 1.1 Å towards the defect's site, and two Se have formed a bond of 2.44 Å.", "At a charge of 0 the defect can capture an electron from the conduction-band bottom, which frees 2.45 eV. The atoms then move, by 2.5 amu^½ Å in mass-weighted distance, and give 0.33 eV to phonons, so the emission peaks at 2.12 eV. Of that relaxation, 0.19 eV is the correction for the cell's size, mostly for the ions' polarisation beyond it. The motion and its forces are only those within the cell. By the forces that set off that motion, the phonons' mean energy is 16 meV, and so the Huang–Rhys factor is 21. That makes the band 0.17 eV wide at half its height in the cold, and 0.31 eV at 300 K. The two states' parabolas cross 3.4 eV up, which is the classical barrier to capture without light. Any error in HSE06's gap passes into these energies. Stiff modes rule the phonons' mean energy, so the Huang–Rhys factor is a lower bound. In our tests in GaN, this method's emission peaks were 0.15 to 0.9 eV too low.", "With the Fermi level less than 1.49 eV below the conduction-band bottom its energy is below zero, so it would form until it had pushed the Fermi level back.", "Only the nearest neighbours are listed, so longer bonds may be left out. HSE06 often makes so wide a gap too narrow, by a few tenths of an eV or, in the widest, by over 2 eV, so levels may lie further from one edge or both than is given, and one just inside the true gap may be missed. The edges' error also passes into the formation energies of charged states, and of those with a shallow or localised carrier."]}, "run_times": {"this_property": ["Our DFT code, r²SCAN single point, 2 runs (2 atoms): 5 s (5×5×5 k-mesh) and 5 s (8×8×8 k-mesh) on 4 vCPUs (AMD EPYC).", "Our DFT code, r²SCAN single point with band energies, 4 runs (2 atoms): from 4 s (5×5×5 k-mesh, bands at 11 k-points) to 6 s (5×5×5 k-mesh, bands at 47 k-points) on 4 vCPUs (AMD EPYC), summing to 20 s.", "Our DFT code, HSE06 single point with band energies (2 atoms, 5×5×5 k-mesh, bands at 2 k-points): 10 s on 16 vCPUs (AMD EPYC).", "Our DFT code, r²SCAN DFPT Γ-point phonons, permittivity and Born charges with their ground state (2 atoms, 6×6×6 k-mesh, further k-points of its own for the field's response): 13 s on 4 vCPUs (AMD EPYC).", "pydefect, finite-size charge corrections, 12 runs: 2 to 3 s each on 4 vCPUs (AMD EPYC), summing to 30 s.", "Its runs, timed or not, include those on the perfect crystal, and any on an element, but not those behind its hull of competing phases."]}}